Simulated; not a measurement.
{"film": "amorphous In–Ga–Zn oxide (In:Ga:Zn = 3:2:1)", "defect": "one H in an oxygen vacancy", "series": "Single H atoms in oxygen vacancies in amorphous In–Ga–Zn oxide (In:Ga:Zn = 3:2:1), from site to site", "method": "Plane-wave PAW DFT in our DFT code, at the one k-point (¼, ¼, ¼) and at the film's own fixed lattice. r²SCAN found the structures, with the middle of a smooth cutoff at 330 eV in the searches and then at 540 eV. HSE06, DD-PBE0 and HISS are single points at those structures, at 510 eV. DD-PBE0 has 1/ε∞ = 0.267 of exact exchange, by the film's calculated ε∞, and HISS is a double range-separated hybrid. An even number of electrons was relaxed without spin, and then tested for a lower magnetic state in r²SCAN, but in the hybrids only at saddles with a narrow gap. \"HSE06, relaxed\" is no single point, but has each structure converged again in HSE06. At each charge DFT relaxed starting structures about the site, and for a full shell that stayed there a learned potential proposed more. The lowest form at the site was taken, which needn't be the lowest in the cell. Where hops were searched, it then settled, step by step, into any lower minimum that it reaches with its electrons kept, either over less than 0.2 eV or, if that minimum is no hop away, by a way no higher than its lowest hop. Values are for the settled form unless they say otherwise. Only forms with the H on metal were searched, and a hydroxyl beside trapped electrons may lie lower. Further electrons count as the defect's if a metal within 4.2 Å of the H has a good share of them, so their trap may be a new bond beside it. Some starts at −1 moved metals or an O by 1 to 3 Å to make room for one, and how fast such a form arises is unknown. The learned potential followed up only the first round of those starts, and only where that gave a new or lower form. A formation energy has the Fermi level at the conduction edge, counts O from ½O₂ and H from ½H₂ at rest, and has Kumagai and Oba's correction for a charge's images. A level (q/q′) is the Fermi level at which those charges tie. Levels are counted from the same method's conduction edge in the perfect cell, with its atoms at rest, so a negative one is in the gap and a positive one in the band. That edge is at Γ, from a 2×2×2 mesh. Electrons that spread over more than a quarter of the atoms are the band's, and give no value. Atoms' shares and charges, lengths and harmonic wavenumbers are r²SCAN's. A free energy adds the ideal gas and three modes for each atom that comes or goes, and no other change in the film's vibrations or edges. To see whether the glass itself had relaxed, each full shell's form was undone, with any missing O put back in the best of up to 25 holes. A form one hop away wasn't, and may include such a gain. It's the end of one of the lowest few hops, and others may end lower. In, Ga and Zn count as bonded to O within 2.65, 2.35 and 2.5 Å, and to H within 2.45, 2.2 and 2.25. A bond to O is broken or made if it passes that by 0.15 Å on both sides. Coordinates are in Å from the O, the vacant site, the H or the middle of two H.", "film's_making": "The film is modelled by 8 cubic, periodic and stoichiometric cells of 174 atoms, with no surface and no hydrogen of their own. A learned potential cooled each from a melt, at 10 K/ps from 1,900 to 700 K, at no pressure. r²SCAN relaxed the cells to zero pressure, though a cube keeps a shear stress of about 1 GPa, and aged them: it put a vacancy (neutral, and +2) or a proton at each O, or a hydride beside each metal atom, relaxed, undid that and relaxed again, and kept any form that was over 0.04 eV lower with no O–O or metal–metal bond. A wider search can still find lower ones. A sputtered or ALD film isn't made so, and its structure may differ.", "known_errors": "At 34 sites r²SCAN's search was repeated with twice the effort and another seed. Of their 60 forms, 49 kept their energy within 0.05 eV. Seven came out lower, by up to 0.4 eV (about 30% of r²SCAN's gap), and four higher, by up to 0.75. Forms in five compositions were relaxed again in cells eight times as large, in r²SCAN at the lower cutoff and with no new search. Some bare vacancies then gave their electrons to the band, and fell by 0.4 to 1.5 eV (30% of r²SCAN's gap or more), so the small cell can hold forms that a film wouldn't. They were all three neutral ones whose filled level lay within 0.3 eV of the conduction edge, three of 13 from there to 0.7, and seven of nine at +1 within 0.6, but none of 13 deeper forms. With electrons kept at the defect, 39 levels moved by 0.05 eV (root mean square; 4% of that gap), and 81 formation energies by 0.06, but 20 others, in which more than five atoms move over 0.5 Å, by 0.18 (15%). At the same structures, 16 r²SCAN levels differed in VASP by 0.04 eV, and 40 formation energies by 0.07 (root mean squares; 3 and 5% of the gap). From each method's conduction edge, 29 levels lay on average 0.57 eV higher in r²SCAN than in the RPA with G₀W₀'s edge, and 0.40 higher in HSE06 (19 and 14% of G₀W₀'s gap). DD-PBE0's and HISS's differed from the RPA's by 2 and 5% of it (root mean squares), though their gaps are 17% wider. Those tests were made before starts that rearrange the film were added at −1. With about twice the starts, that form's energy then stayed within 0.05 eV at 11 of 16 sites, fell at two, by up to 0.7 eV (about half of r²SCAN's gap), and rose at three, by up to 0.5. In cells eight times as large, 20 forms with two electrons trapped beside one H were relaxed again too. Five of the nine whose filled level lay over r²SCAN's conduction edge or within 0.3 eV of it gave them to the band, but none of 11 deeper ones. With their electrons kept, their levels moved by 0.05 eV (root mean square; 3% of r²SCAN's gap). ", "lab_check": "We found no measured thermodynamic level or formation energy of this defect in an amorphous film, so those and their trends with composition are unchecked. In crystalline ZnO, r²SCAN makes H on an O site a shallow donor, as is observed. Five of hydrogen's harmonic wavenumbers in crystalline ZnO and In₂O₃ were 5.3% from measured ones in r²SCAN (root mean square, with the stretches' anharmonicity taken out), which just misses our bar of 5%. This defect's two were 8% low and 5% high. HSE06's gap of amorphous InGaZnO₄ is 21% under measured ones, and DD-PBE0's and HISS's are 8 to 9% over.", "cell": {"atoms": "In36 Ga24 Zn12 O102", "side_Å": 13.07, "film's_density_g/cm³": 6.15}, "site": "cell 1, site 154 (In3Ga), an O that was chosen at random, apart from its cell's others", "that_O_in_the_perfect_film": {"its_metals_(and_how_many_O_each_has)": "Ga at 1.87 Å (4 O), In at 2.09 Å (5 O), In at 2.20 Å (6 O), In at 2.40 Å (5 O)", "Bader_charge_e": -1.32, "electron's_potential_energy_over_the_mean_at_O_eV": -0.37, "atoms_within_3.5_Å_xyz": "O 0.00 0.00 0.00; Ga -0.92 1.59 -0.35; In 1.99 -0.25 0.57; In -0.82 -1.83 0.91; In -0.45 -0.79 -2.22; O -1.59 0.89 -1.92; O 1.29 -2.31 0.88; O -1.03 -2.42 -1.14; O -2.54 -0.68 1.32; O 2.67 1.13 -0.93; O 0.13 3.07 -0.35; O -2.04 2.35 0.96; O 1.57 -1.06 -2.65; O 2.11 0.27 2.50"}, "cell's_gap_eV": {"r²SCAN": 1.32, "HSE06": 2.41, "DD-PBE0": 3.26, "HISS": 3.31, "HSE06, relaxed": 2.5}, "calculated_static_permittivity_in_the_correction": 14.0, "charges": [{"charge": "+1", "starting_structures": "28", "hydrogen_is": "H on metal", "hydrogen": [{"nearest_O_Å": 2.671, "its_metals": "In at 1.85 Å (4 O), In at 2.12 Å (5 O)", "Bader_charge_e": -0.46}], "from_the_chosen_site_Å": 0.21, "film's_change": {"furthest_move": "Ga by 0.90 Å", "move_over_0.5_Å": "1 Ga and 4 O", "bonds_broken": "1 Ga–O and 1 Zn–O", "bonds_made": "1 Ga–O and 1 Zn–O"}, "atoms_within_3.5_Å_xyz": "H 0.00 0.00 0.00; In 1.81 -0.18 0.34; In -0.87 -1.80 0.71; O 1.21 -2.29 0.68; O -1.69 0.72 -2.01; In -0.46 -0.80 -2.59; O -2.54 -0.59 1.08; Ga -1.49 2.22 -1.00; O -1.06 -2.31 -1.35; O 2.54 1.18 -1.15; O 2.04 0.28 2.28; O -0.03 3.22 -0.66; O -2.11 2.47 0.80; O 1.57 -0.99 -2.83", "H's_wavenumbers_cm⁻¹": [1423, 880, 516], "formation_energy_eV": {"r²SCAN": 3.41, "HSE06": 3.43, "DD-PBE0": 3.82, "HISS": 4.05, "HSE06, relaxed": 3.5}, "of_which_the_images'_correction_in_r²SCAN_eV": 0.07, "a_lower_form_one_hop_away": {"hop": "from H on metal to a hydroxyl", "barrier_in_r²SCAN_eV": 1.28, "formation_energy_eV": {"r²SCAN": 2.81, "HSE06": 2.67, "DD-PBE0": 3.06, "HISS": 3.29, "HSE06, relaxed": 2.71}}, "to_add_for_a_free_energy_eV": {"for its O, against 0.2 bar of O₂": {"100 °C": -0.39}, "for its H, against 0.05 bar of H₂": {"100 °C": 0.29}, "note": "Those two gases can't be in equilibrium together. In H₂, water sets a far lower potential for O, which wasn't calculated."}}, {"charge": "0", "starting_structures": "10, of which 7 gave electrons to the conduction band", "hydrogen_is": "H on metal", "hydrogen": [{"nearest_O_Å": 2.378, "its_metals": "In at 2.02 Å (4 O), In at 2.02 Å (4 O), In at 2.24 Å (5 O)", "Bader_charge_e": -0.52}], "trapped_electrons": {"of_the_highest_filled_level": "Ga with 3 O has 21% (and gains 0.40 e), In with 4 O has 17% (and gains 0.35 e)", "closest_of_those_metals": "Ga–In at 2.92 Å, against 3.31 in the perfect film"}, "from_the_chosen_site_Å": 0.8, "film's_change": {"furthest_move": "O by 1.97 Å", "move_over_0.5_Å": "2 O, 1 In and 1 Ga", "bonds_broken": "1 Ga–O", "bonds_made": "1 In–O and 1 Ga–O"}, "trapped_electrons'_Kohn–Sham_level_eV": {"r²SCAN": -0.58, "HSE06": -1.21, "DD-PBE0": -2.01, "HISS": -1.86, "HSE06, relaxed": -1.21}, "formation_energy_eV": {"r²SCAN": 5.27, "HSE06": 5.14, "DD-PBE0": 5.19, "HISS": 5.64, "HSE06, relaxed": 5.16}}, {"charge": "−1", "starting_structures": "114, of which 66 gave electrons to the conduction band, 5 trapped their charge elsewhere in the film and 7 went to another place or bonding", "hydrogen_is": "H on metal", "hydrogen": [{"nearest_O_Å": 2.417, "its_metals": "In at 1.96 Å (4 O), In at 2.05 Å (4 O), In at 2.42 Å (6 O)", "Bader_charge_e": -0.51}], "trapped_electrons": {"of_the_highest_filled_level": "Ga with 3 O has 20% (and gains 0.64 e), In with 4 O has 17% (and gains 0.57 e)", "closest_of_those_metals": "Ga–In at 2.62 Å, against 3.31 in the perfect film"}, "from_the_chosen_site_Å": 0.99, "film's_change": {"furthest_move": "O by 2.17 Å", "move_over_0.5_Å": "2 O, 1 In and 1 Ga", "bonds_broken": "1 Ga–O", "bonds_made": "1 In–O and 1 Ga–O"}, "atoms_within_3.5_Å_xyz": "H 0.00 0.00 0.00; In -0.98 -0.36 -1.66; In 1.45 0.28 1.43; O -0.50 1.08 2.11; In -1.42 -1.23 1.52; O 0.62 -1.82 1.49; O -1.86 1.36 -0.93; Ga -1.29 2.03 0.71; O 0.95 -0.54 -2.33; O -1.76 -1.88 -0.51; O 2.02 1.66 -0.30; Ga 2.41 0.22 -1.40; O 2.90 -0.86 0.12; Zn 2.01 -2.69 0.29", "H's_wavenumbers_cm⁻¹": [1404, 816, 752], "trapped_electrons'_Kohn–Sham_level_eV": {"r²SCAN": -0.56, "HSE06": -1.19, "DD-PBE0": -1.98, "HISS": -1.77, "HSE06, relaxed": -1.27}, "formation_energy_eV": {"r²SCAN": 5.09, "HSE06": 4.68, "DD-PBE0": 4.35, "HISS": 4.79, "HSE06, relaxed": 4.64}, "of_which_the_images'_correction_in_r²SCAN_eV": 0.11, "to_add_for_a_free_energy_eV": {"for its O, against 0.2 bar of O₂": {"100 °C": -0.39}, "for its H, against 0.05 bar of H₂": {"100 °C": 0.3}, "note": "Those two gases can't be in equilibrium together. In H₂, water sets a far lower potential for O, which wasn't calculated."}}], "level_(+1/−1)_from_the_conduction_edge_eV": {"r²SCAN": 0.84, "HSE06": 0.62, "DD-PBE0": 0.27, "HISS": 0.37, "HSE06, relaxed": 0.57}, "that_level_with_the_lower_forms_one_hop_away_eV": {"r²SCAN": 1.14, "HSE06": 1.0, "DD-PBE0": 0.65, "HISS": 0.75, "HSE06, relaxed": 0.96}, "stable_charge_at_the_conduction_edge,_before_any_hop": {"r²SCAN": "+1", "HSE06": "+1", "DD-PBE0": "+1", "HISS": "+1", "HSE06, relaxed": "+1"}, "those_methods_agree_on_it": true, "formation_energy_of_this_site's_vacancy_with_no_H,_before_any_settling_elsewhere,_by_charge_eV": {"+2": {"r²SCAN": 3.42, "HSE06": 3.71, "DD-PBE0": 4.5, "HISS": 4.93, "HSE06, relaxed": 3.8}, "0": {"r²SCAN": 3.73, "HSE06": 3.46, "DD-PBE0": 3.5, "HISS": 3.81}}, "energy_of_filling_it_from_H₂,_for_each_H,_with_electrons_at_the_conduction_edge_eV": {"from charge 0 to +1": {"r²SCAN": -0.32, "HSE06": -0.03, "DD-PBE0": 0.32, "HISS": 0.24}, "from charge +2 to +1": {"r²SCAN": -0.01, "HSE06": -0.28, "DD-PBE0": -0.68, "HISS": -0.88, "HSE06, relaxed": -0.3}}, "notes": ["At charge 0, in r²SCAN, the highest filled level lies over the conduction edge or within 0.6 eV of it, so in a larger cell the band may take its electrons.", "At charge −1, a start whose charge was trapped further off, and so doesn't count as this defect's, lay 1.2 eV lower in the search."], "note_on_the_runs": "A run of rough relaxations has up to four, with the time of all and the steps of the longest.", "run_times": ["rough r²SCAN relaxations of a search, in our DFT code, 19 runs (174 atoms): 57 to 568 s each on 8 vCPUs (AMD EPYC).", "relaxations with a learned potential, and not DFT, 2 runs (174 atoms): 6 to 8 s each on one shared H100.", "rough r²SCAN relaxations of a search, in our DFT code, 53 runs (174 atoms): 94 to 3,481 s each on 4 vCPUs (AMD EPYC, AMD EPYC 9755, Intel Xeon).", "r²SCAN relaxation and single point, in our DFT code, 4 runs (174 atoms): 174 to 622 s each on 8 vCPUs (AMD EPYC, AMD EPYC 9755).", "single points in HSE06, DD-PBE0, HISS, with the search for lower states, in our DFT code, 3 runs (174 atoms): 41 to 170 s each on one H100.", "HSE06 relaxation and single point, in our DFT code, 3 runs (174 atoms): 35 to 69 s each on one H100.", "single points in HSE06, DD-PBE0, HISS, with the search for lower states, in our DFT code, 2 runs (174 atoms): 38 to 39 s each on one H200.", "HSE06 relaxation and single point, in our DFT code, 2 runs (174 atoms): 20 to 24 s each on one H200.", "r²SCAN force constants by finite differences, in our DFT code, 3 runs (174 atoms): 219 to 370 s each on 8 vCPUs (AMD EPYC, AMD EPYC 9755).", "the molecule O₂ in each method, in our DFT code (2 atoms): 291 s on 8 vCPUs (AMD EPYC).", "the molecule H₂ in each method, in our DFT code (2 atoms): 179 s on 8 vCPUs (AMD EPYC).", "rough r²SCAN relaxations of a search, in our DFT code (174 atoms): 8 s on one H200.", "r²SCAN relaxation and single point, in our DFT code (174 atoms): 12 s on one H200.", "single points in r²SCAN, HSE06, DD-PBE0, HISS, with the search for lower states, in our DFT code (174 atoms): 121 s on one H200.", "single points in HSE06, with the search for lower states, in our DFT code (174 atoms): 51 s on one H200."]}